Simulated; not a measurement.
{"material": "amorphous SiO₂/largely crystalline HfO₂ with an oxide layer of 75% V and 25% Y", "family": "dipole layers between amorphous silica and largely crystalline hafnia", "design": {"dopant": "V", "codopant": "Y", "share": 25}, "added_cations_1e14_per_cm2": {"V": 5.44, "Y": 1.81}, "method": "Learned potentials made this structure. NEP89 quenched the two films, and PET-MAD relaxed them, and then, with every mass set to 25 u, melted the middle of the stack at 5000 K, held it at 3200 K for 4.5 ps, cooled it to 1400 K in 9 ps and then to 100 K, and relaxed it. r²SCAN at 500 eV (PAW, Γ point, dipole correction) then relaxed it for up to 12 steps, towards 0.12 eV/Å. Atoms tagged 0 stayed where the potentials put them, and those tagged 2 moved as one body. The undoped stacks' and crystalline oxides' values were calculated beforehand in the DFT code, with the same PAW files. A threshold shift is the vacuum step of a blank, which is the same stack with a layer of HfO₂, less this stack's.", "check_against_measurements": "This method missed its check: for six elements, differences between mean shifts were 0.32 V off, where 0.25 was allowed and predicting no change gives 0.44. That supports a large change's direction, and not its size. The other quantities are unchecked. No measured shift was compared for V. Measured with Y alone, in other stacks: −0.14 V for 0.1 nm of its oxide, and −0.22 V for 0.7 nm (Zheng et al., IEEE Transactions on Electron Devices, 2022).", "limits": "There is no silicon channel, gate metal or fixed charge, and the layer was put at the interface by hand. The potentials have no explicit long-range electrostatics. PET-MAD's energies favour large dipoles more than r²SCAN's do, so it probably exaggerates differences between layers. The slab's free faces can set its gap. The melt's height is fixed by an assumed volume for each oxide, which the added thickness mostly repeats.", "note": "This is one small glass. Its step scatters from glass to glass by 0.6 to 1.2 V, depending on the layer, so only the mean of many is a prediction. A state's shares are as the DFT code divides it among the atoms, and another division would give other shares.", "zero_of_the_shifts": "The blank only adds HfO₂ to HfO₂, which should shift nothing, yet its vacuum step lies 0.26 ± 0.05 V from that of the stack with no layer, for an unknown cause. So the zero of these shifts is unsure by about that much, and those from the blank were mostly more negative than the measured ones.", "threshold_shift_of_all_cells_V": {"mean": -0.318, "standard_error": 0.074, "cells": 126, "mean_from_the_stack_with_no_layer": -0.05}, "r2SCAN": {"vacuum_step_hafnia_less_silica_eV": -2.442, "slab_gap_eV": 0.602, "highest_filled_state_shares": {"Si": 0.05, "O": 0.95, "Hf": 0.0, "V": 0.0, "Y": 0.01}, "lowest_empty_state_shares": {"Si": 0.0, "O": 0.25, "Hf": 0.02, "V": 0.73, "Y": 0.0}, "threshold_shift_V": 0.664, "largest_force_left_eV_per_angstrom": 0.233, "dopants": {"V": {"effective_coordination_number": 4.27, "oxygen_bond_angstrom": 1.745, "share_of_its_oxygens_on_Si": 0.15, "share_of_its_oxygens_on_Hf": 0.73}, "Y": {"effective_coordination_number": 4.67, "oxygen_bond_angstrom": 2.2, "share_of_its_oxygens_on_Si": 0.64, "share_of_its_oxygens_on_Hf": 0.27}}, "Si_O_Si_bridges": 42, "oxygens_on_one_Si": 12, "O_O_bonds": 0}, "structure_from_the_learned_potentials": {"cell_angstrom": [10.5, 10.5, 30.0], "elements": "Si O O Si O O O O O O O O O O Si O O O O Si O Si O Si O O O Si O O Si O Si Si O O O O O Si O O Si Si Si Si Si O O O O O O Si Si O O O Si Si Si Si O O O O O O Si Si O O O O O Hf O O Hf Hf O O O Hf Hf O Hf O Hf O O Hf O O O O O O O O O O Hf Hf O Hf O Hf Hf Hf O O Hf O O O O O O O O Hf O O O O O O Hf O O Hf O Hf Hf O Hf O Hf Hf Hf O O O O O O O V Y O O V V Y O O O O O O O O V O V O O V O", "tags": "01100000110010110111111101010010011001101110101111100110110000110000011012222112121222122211122222122121112111112111221112112121122211112221212211111111111111111111111111", "positions_angstrom": [[5.218, 5.362, 8.044], [2.688, 7.695, 14.129], [8.27, 5.59, 10.052], [4.324, 3.213, 6.155], [1.137, 1.319, 5.971], [6.629, 0.207, 6.174], [0.399, 10.289, 8.125], [4.559, 6.758, 7.485], [2.581, 4.447, 9.837], [2.37, 0.781, 12.658], [2.836, 3.386, 5.513], [2.194, 7.564, 6.701], [1.066, 8.742, 9.987], [7.838, 1.337, 8.291], [1.5, 3.385, 9.39], [10.442, 3.861, 9.533], [4.456, 1.588, 6.284], [9.05, 9.107, 9.855], [5.557, 6.61, 11.752], [9.403, 0.257, 13.917], [5.629, 5.175, 9.594], [4.34, 9.86, 9.49], [3.47, 0.383, 10.351], [5.378, 2.481, 11.482], [0.028, 6.51, 5.553], [9.428, 9.915, 12.538], [10.154, 7.907, 7.706], [1.261, 7.318, 10.717], [5.563, 3.87, 5.279], [4.366, 4.037, 7.578], [1.847, 1.208, 14.147], [4.326, 9.26, 6.333], [7.028, 4.199, 5.981], [9.715, 5.274, 9.243], [2.796, 6.98, 10.822], [3.38, 8.829, 8.697], [7.637, 2.713, 6.189], [5.281, 9.027, 10.481], [3.785, 2.732, 11.565], [1.472, 2.885, 6.25], [0.708, 7.451, 12.251], [5.088, 8.725, 13.181], [5.793, 8.17, 11.77], [0.607, 7.782, 6.383], [1.458, 6.795, 13.513], [0.201, 0.11, 6.504], [8.451, 9.68, 11.253], [6.125, 3.946, 11.659], [0.236, 1.073, 14.09], [8.246, 1.459, 13.794], [7.351, 8.661, 11.829], [1.792, 2.91, 7.841], [9.182, 0.542, 6.192], [7.006, 4.597, 10.341], [7.381, 1.704, 9.754], [9.522, 5.233, 7.602], [5.788, 1.844, 10.072], [1.514, 2.087, 10.41], [10.381, 8.952, 8.938], [7.81, 1.194, 6.689], [5.103, 0.162, 6.725], [3.623, 8.076, 7.272], [7.8, 3.253, 9.894], [7.947, 0.683, 10.856], [5.194, 0.178, 8.333], [0.514, 9.245, 5.669], [6.644, 5.122, 7.276], [0.252, 3.848, 5.777], [9.777, 5.136, 6.015], [2.714, 1.457, 11.251], [2.116, 2.78, 14.357], [8.309, 4.967, 5.293], [0.347, 4.557, 21.099], [5.431, 8.487, 22.896], [5.432, 5.768, 22.712], [1.934, 7.023, 24.293], [1.933, 5.769, 22.712], [4.389, 9.004, 15.872], [9.46, 6.249, 20.724], [5.429, 1.767, 24.285], [3.644, 5.583, 18.925], [3.679, 0.474, 24.65], [3.752, 4.502, 21.154], [7.18, 9.605, 23.182], [0.181, 4.36, 23.199], [1.928, 3.242, 22.903], [8.986, 0.669, 20.505], [7.177, 2.915, 24.719], [8.928, 1.768, 24.288], [8.93, 3.246, 22.906], [6.057, 0.776, 17.082], [6.293, 6.08, 16.893], [7.239, 1.929, 20.731], [7.18, 8.169, 24.715], [1.924, 0.519, 22.698], [8.935, 5.774, 22.718], [8.927, 0.52, 22.699], [1.933, 8.49, 22.895], [0.666, 6.964, 20.205], [0.178, 2.914, 24.721], [5.429, 0.517, 22.698], [3.431, 9.786, 21.044], [3.68, 4.357, 23.192], [1.076, 4.412, 14.751], [1.619, 3.915, 19.052], [5.259, 5.672, 20.483], [3.682, 8.171, 24.714], [2.132, 5.624, 20.484], [7.429, 3.492, 19.397], [3.238, 4.16, 17.62], [7.35, 9.875, 21.043], [9.137, 4.707, 19.471], [5.432, 7.021, 24.294], [8.181, 7.385, 19.916], [5.225, 10.027, 19.305], [5.494, 7.567, 19.734], [7.177, 0.473, 24.654], [3.684, 5.726, 24.666], [8.266, 10.241, 18.518], [9.575, 3.727, 14.867], [0.226, 6.378, 9.853], [3.682, 9.606, 23.178], [6.904, 8.162, 17.265], [1.826, 0.542, 18.638], [7.182, 5.726, 24.672], [0.315, 2.112, 20.725], [8.932, 8.492, 22.904], [3.465, 7.151, 20.94], [1.885, 0.748, 20.53], [5.431, 3.242, 22.9], [0.189, 5.727, 24.675], [1.927, 1.767, 24.286], [0.403, 6.326, 14.618], [5.351, 1.081, 20.601], [7.036, 8.815, 19.361], [6.953, 4.606, 21.079], [0.182, 9.608, 23.18], [0.176, 0.473, 24.655], [8.934, 7.024, 24.3], [7.57, 9.918, 16.585], [7.18, 4.36, 23.197], [0.098, 10.043, 20.986], [3.678, 2.915, 24.715], [0.186, 8.17, 24.714], [5.226, 6.643, 15.225], [6.473, 10.331, 14.837], [5.118, 4.344, 16.788], [6.412, 5.302, 18.764], [8.858, 4.019, 16.371], [3.775, 5.261, 11.431], [3.848, 2.196, 17.104], [9.046, 9.952, 15.295], [4.352, 7.992, 14.587], [0.012, 3.439, 19.589], [3.266, 10.472, 17.168], [2.166, 4.914, 16.283], [3.047, 8.516, 18.555], [10.173, 3.942, 17.347], [5.996, 2.487, 15.16], [7.552, 3.109, 17.194], [8.06, 5.592, 16.276], [3.588, 1.839, 20.616], [5.621, 2.598, 18.9], [6.558, 1.307, 14.098], [2.414, 0.308, 15.318], [5.583, 2.419, 17.067], [2.147, 5.313, 13.159], [5.681, 1.371, 12.613], [3.921, 8.506, 19.913], [9.16, 2.286, 19.119]]}, "structure_after_r2SCAN": {"cell_angstrom": [10.5, 10.5, 30.0], "elements": "Si O O Si O O O O O O O O O O Si O O O O Si O Si O Si O O O Si O O Si O Si Si O O O O O Si O O Si Si Si Si Si O O O O O O Si Si O O O Si Si Si Si O O O O O O Si Si O O O O O Hf O O Hf Hf O O O Hf Hf O Hf O Hf O O Hf O O O O O O O O O O Hf Hf O Hf O Hf Hf Hf O O Hf O O O O O O O O Hf O O O O O O Hf O O Hf O Hf Hf O Hf O Hf Hf Hf O O O O O O O V Y O O V V Y O O O O O O O O V O V O O V O", "tags": "01100000110010110111111101010010011001101110101111100110110000110000011012222112121222122211122222122121112111112111221112112121122211112221212211111111111111111111111111", "positions_angstrom": [[5.218, 5.362, 8.044], [2.869, 7.958, 14.13], [8.296, 5.618, 10.052], [4.324, 3.213, 6.155], [1.137, 1.319, 5.971], [6.629, 0.207, 6.174], [0.399, 10.289, 8.125], [4.559, 6.758, 7.485], [2.603, 4.501, 9.819], [2.593, 0.886, 12.672], [2.836, 3.386, 5.513], [2.194, 7.564, 6.701], [1.033, 8.783, 10.032], [7.838, 1.337, 8.291], [1.526, 3.429, 9.38], [10.466, 3.897, 9.543], [4.456, 1.588, 6.284], [9.014, 9.085, 9.792], [5.529, 6.75, 11.847], [9.633, 0.231, 13.762], [5.644, 5.217, 9.606], [4.324, 9.886, 9.479], [3.448, 0.453, 10.276], [5.48, 2.537, 11.582], [0.028, 6.51, 5.553], [9.615, 9.86, 12.417], [10.154, 7.907, 7.706], [1.266, 7.357, 10.744], [5.563, 3.87, 5.279], [4.366, 4.037, 7.578], [1.971, 1.422, 14.077], [4.326, 9.26, 6.333], [7.028, 4.199, 5.981], [9.737, 5.302, 9.237], [2.805, 7.025, 10.797], [3.38, 8.829, 8.697], [7.637, 2.713, 6.189], [5.253, 9.124, 10.542], [3.891, 2.81, 11.52], [1.472, 2.885, 6.25], [0.803, 7.511, 12.313], [5.294, 8.924, 13.27], [5.838, 8.294, 11.806], [0.607, 7.782, 6.383], [1.663, 6.981, 13.563], [0.201, 0.11, 6.504], [8.535, 9.715, 11.199], [6.247, 3.997, 11.667], [0.396, 1.137, 13.935], [8.432, 1.393, 13.634], [7.396, 8.77, 11.817], [1.792, 2.91, 7.841], [9.182, 0.542, 6.192], [7.04, 4.624, 10.303], [7.453, 1.715, 9.765], [9.522, 5.233, 7.602], [5.898, 1.744, 10.257], [1.551, 2.179, 10.464], [10.381, 8.952, 8.938], [7.81, 1.194, 6.689], [5.103, 0.162, 6.725], [3.623, 8.076, 7.272], [7.784, 3.292, 9.784], [8.15, 0.761, 10.855], [5.194, 0.178, 8.333], [0.514, 9.245, 5.669], [6.644, 5.122, 7.276], [0.252, 3.848, 5.777], [9.777, 5.136, 6.015], [2.801, 1.55, 11.222], [2.128, 3.006, 14.207], [8.309, 4.967, 5.293], [0.998, 4.84, 21.2], [6.091, 8.811, 22.98], [6.092, 6.092, 22.796], [2.595, 7.346, 24.378], [2.594, 6.093, 22.796], [4.502, 9.345, 15.878], [10.048, 6.476, 20.77], [6.089, 2.091, 24.369], [4.17, 5.82, 18.948], [4.34, 0.798, 24.734], [4.394, 4.818, 21.222], [7.84, 9.929, 23.266], [0.842, 4.684, 23.284], [2.589, 3.566, 22.987], [9.646, 0.922, 20.547], [7.838, 3.238, 24.804], [9.588, 2.091, 24.372], [9.591, 3.569, 22.991], [6.893, 1.119, 17.275], [6.628, 6.406, 16.954], [7.988, 2.266, 20.771], [7.84, 8.493, 24.8], [2.585, 0.842, 22.783], [9.595, 6.097, 22.802], [9.588, 0.844, 22.783], [2.593, 8.813, 22.98], [1.246, 7.224, 20.262], [0.839, 3.238, 24.805], [6.09, 0.84, 22.782], [3.973, 10.027, 21.129], [4.341, 4.681, 23.276], [1.344, 4.653, 14.938], [2.13, 4.06, 19.046], [5.905, 5.98, 20.546], [4.343, 8.494, 24.799], [2.765, 5.949, 20.534], [8.087, 3.829, 19.415], [3.812, 4.308, 17.686], [8.007, 10.209, 21.119], [9.853, 4.958, 19.458], [6.092, 7.345, 24.379], [8.693, 7.663, 20.178], [5.868, 10.307, 19.517], [6.06, 7.839, 19.696], [7.838, 0.796, 24.739], [4.344, 6.049, 24.751], [8.952, 10.412, 18.579], [9.739, 3.919, 14.694], [0.225, 6.408, 9.901], [4.342, 9.929, 23.262], [7.385, 8.439, 17.374], [2.22, 0.994, 18.761], [7.842, 6.05, 24.756], [0.903, 2.375, 20.99], [9.592, 8.816, 22.988], [4.102, 7.44, 20.974], [2.532, 1.042, 20.647], [6.092, 3.565, 22.985], [0.849, 6.05, 24.759], [2.588, 2.091, 24.371], [0.7, 6.563, 14.775], [6.065, 1.447, 20.671], [7.642, 9.099, 19.458], [7.654, 4.95, 21.136], [0.843, 9.931, 23.264], [0.836, 0.796, 24.74], [9.594, 7.348, 24.384], [8.141, 10.1, 16.642], [7.841, 4.683, 23.281], [0.759, 10.319, 21.088], [4.339, 3.239, 24.8], [0.846, 8.494, 24.798], [5.382, 6.95, 15.434], [6.766, 10.502, 15.077], [5.678, 4.549, 16.89], [7.007, 5.589, 18.82], [9.184, 4.455, 16.165], [3.823, 5.338, 11.403], [4.499, 2.34, 17.224], [9.388, 9.928, 15.162], [4.512, 8.246, 14.66], [0.652, 3.625, 19.791], [3.437, 10.813, 17.156], [2.786, 4.929, 16.274], [3.62, 8.906, 18.629], [10.654, 4.712, 16.862], [6.593, 2.681, 15.296], [8.14, 3.49, 17.29], [8.234, 5.939, 16.023], [4.244, 2.085, 20.708], [6.253, 2.913, 19.039], [6.826, 1.411, 14.197], [2.512, 0.69, 15.384], [6.24, 2.678, 17.17], [2.379, 5.522, 13.262], [5.704, 1.588, 12.881], [4.532, 8.84, 19.962], [9.905, 2.55, 19.107]]}, "run_times": ["melt and quench of 2 cells with the learned potential PET-MAD, 64 runs (170 atoms): 2,615 to 6,395 s each on 4 vCPUs (AMD EPYC, Intel Xeon).", "r²SCAN relaxation, 128 runs (170 atoms): 99 to 728 s each on 16 vCPUs (AMD EPYC, Intel Xeon).", "HSE06 single point, 4 runs (170 atoms): 606 to 1,028 s each on 16 vCPUs (AMD EPYC, Intel Xeon)."]}